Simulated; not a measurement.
{"formula": "La3PdZn", "space_group": "C2/m", "property": "relaxed structure and formation energy", "method": {"name": "r²SCAN", "program": "dft", "known_error": "On alloys and other crystals with few anions or none in our tests, it missed measured formation enthalpies by 0.05 eV per atom and volumes by 1.5% on average. Its competing phases and elements may have used any of our builds. Put on one zero, their energies agreed within 0.13 meV per atom in nine of ten, but about one magnetic run in fifty ended in another state."}, "notes": ["A learned potential took the relaxation's first steps, and DFT finished it. No distortion of lower symmetry was looked for, except any that an order of spins or orbitals brings, so the crystal may be unstable against one.", "The hull is built from a list of measured and predicted phases of these elements, in the same method. Most of those were relaxed by a learned potential and then loosely by DFT, which in a few left the potential's cell as it was.", "In our tests the cohesive energies of 22 transition metals missed by 0.4 eV per atom on average, and a compound carries its elements' errors in proportion.", "The states at the Fermi level are averaged over about 0.1 eV.", "A label such as La1 counts that element's sites, in the structure's order.", "The formation energy is relative to double hcp La, fcc Pd (ferromagnetic in r²SCAN, unlike the real metal; the moments lower that metal by about 10 meV per Pd atom) and hcp Zn.", "Our list of phases has no other structure of this formula, so none was compared."], "values": {"formation_energy_eV_per_atom": -0.448, "energy_above_hull_meV_per_atom": 38, "cohesive_energy_eV_per_atom": 3.92, "band_gap_eV": 0.0, "states_at_fermi_level_per_eV_per_atom": 0.88, "unenhanced_sommerfeld_coefficient_mJ_per_K2_per_mol_of_atoms": 2.07, "density_g_per_cm3": 7.12, "volume_Å3_per_atom": 27.46, "magnetic_order": "none", "dimensions_of_bonding": 3, "is_polar": false, "nearest_neighbours_Å": {"Zn–Zn": 2.46, "Pd–Pd": 3.0, "La–Pd": 3.01, "La–La": 3.11}, "neighbours": {"La1": "5 La (1 at 3.11 and 4 at 3.50 to 3.60 Å), 2 Pd at 3.16 Å and 4 Zn (2 at 3.24 and 2 at 3.48 Å)", "La2": "6 La at 3.11 to 3.87 Å, 4 Zn (2 at 3.25 and 2 at 3.47 Å) and 2 Pd at 3.42 Å", "La3": "4 Pd at 3.01 Å, 5 La at 3.39 to 3.87 Å and 2 Zn at 3.70 Å", "Pd": "1 Pd at 3.00 Å and 8 La (4 at 3.01, 2 at 3.16 and 2 at 3.42 Å)", "Zn": "1 Zn at 2.46 Å and 10 La at 3.24 to 3.70 Å"}, "lowest_mixture_of_other_formulas": [{"formula": "La7Pd2Zn", "space_group": "P4/mbm", "share_of_atoms": 0.5, "formation_energy_eV_per_atom": -0.437, "structure_is_by_analogy": true}, {"formula": "LaZn", "space_group": "Pm-3m", "share_of_atoms": 0.3, "formation_energy_eV_per_atom": -0.329, "structure_is_from": "the Materials Project"}, {"formula": "LaPd", "space_group": "Cmcm", "share_of_atoms": 0.2, "formation_energy_eV_per_atom": -0.844, "structure_is_from": "the Materials Project"}], "energy_above_that_mixture_meV_per_atom": 38}, "structure": {"cell": {"a": 9.283, "b": 6.878, "c": 9.674, "beta": 117.22}, "sites": [["La", "4i", 0.1064, 0, 0.3196], ["La", "4i", 0.28, 0, 0.6815], ["La", "4i", 0.3127, 0, 0.0946], ["Pd", "4g", 0, 0.2181, 0], ["Zn", "4h", 0, 0.3208, 0.5]], "relaxed_in": "r²SCAN", "before_relaxation": {"source": "a calculated one from the Alexandria database", "space_group": "C2/m", "cell": {"a": 9.559, "b": 6.795, "c": 9.727, "beta": 118.97}, "sites": [["La", "4i", 0.1011, 0, 0.3162], ["La", "4i", 0.2821, 0, 0.6873], ["La", "4i", 0.307, 0, 0.1002], ["Pd", "4g", 0, 0.2322, 0], ["Zn", "4h", 0, 0.3161, 0.5]]}}, "notes_on_the_results": {"notes": ["No lower state came from starting with parallel or opposed spins. The first, coarse run had moments, which died in the relaxation."]}, "run_times": {"relaxation_and_ground_state": ["The learned potential PET-MAD, first guess at the structure, which DFT may not use (10 atoms): 17 s on 4 vCPUs (AMD EPYC).", "r²SCAN single point, 2 runs (10 atoms): 15 s (147 k-points, light settings) and 30 s (45 k-points, spin-polarised) on 4 vCPUs (AMD EPYC).", "r²SCAN single point, 19 runs (10 atoms): from 13 s to 40 s (both of those: 147 k-points, spin-polarised, light settings) on 16 vCPUs, summing to 6.4 min.", "r²SCAN relaxation, 2 runs (10 atoms, 180 k-points, spin-polarised, 7 steps): 54 to 59 s each on 16 vCPUs (AMD EPYC).", "r²SCAN single point with band energies (10 atoms, 180 k-points, bands at 214 k-points): 30 s on 16 vCPUs (AMD EPYC).", "Together these used 2.4 vCPU-hours."]}}